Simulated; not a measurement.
{"formula": "NaCa2Al4(CO3)4(OH)8Cl", "space_group": "P4/nmm", "property": "Bader charges", "method": {"name": "r²SCAN+rVV10, with Bader's analysis of the density", "program": "our DFT code", "known_error": "In our tests on over 100 crystals, our DFT code's and VASP's mean charges of an element differed by 0.01 e in the median, and by about 0.3 e at most, in perchlorates, where our DFT code's match a calculation with all the electrons."}, "notes": ["Sites are numbered by element in the order of the structure's list, and are given only where an element's atoms differ by 0.05 e or more.", "A Bader charge is not an oxidation state: in a salt it's usually smaller, and in an alloy it also counts how the atoms share the space.", "Our own script averages the atoms' charges, and gives any maximum of the density on a bond between two like atoms of a non-metal or metalloid to those atoms.", "The remaining notes are on the crystal's structure and ground state.", "The gap in r²SCAN+rVV10 is typically 20 to 30% too narrow, by our tests."], "values": {"mean_charges_e": {"Na": 0.91, "Ca": 1.66, "Al": 2.61, "H": 0.6, "C": 2.41, "O": -1.42, "Cl": -0.77}, "charges_of_unlike_sites_e": {"O1": -1.34, "O2": -1.48, "O3": -1.47, "O4": -1.4}, "mean_basin_volumes_Å3": {"Na": 9.4, "Ca": 12.0, "Al": 3.2, "H": 1.9, "C": 3.2, "O": 14.5, "Cl": 32.8}}, "structure": {"origin_choice": 2, "cell": {"a": 11.172, "c": 6.493}, "sites": [["Na", "2c", 0.25, 0.25, 0.0753], ["Ca", "4d", 0, 0, 0], ["Al", "8h", 0.0952, 0.9048, 0.5], ["H", "8i", 0.25, 0.5564, 0.2619], ["H", "8j", 0.121, 0.121, 0.4171], ["C", "8i", 0.25, 0.5115, 0.8449], ["O", "8i", 0.25, 0.0371, 0.0221], ["O", "8i", 0.25, 0.5937, 0.397], ["O", "8j", 0.0607, 0.0607, 0.3877], ["O", "16k", 0.0367, 0.6497, 0.2411], ["Cl", "2c", 0.25, 0.25, 0.5286]], "relaxed_in": "r²SCAN+rVV10", "starting_structure": "a measured one from the Crystallography Open Database"}, "ground_state": {"method": "r²SCAN+rVV10", "program": "our DFT code", "energy_above_hull_meV_per_atom": 0, "magnetic_order": "none"}, "run_times": {"this_property": ["Our DFT code, r²SCAN+rVV10 single point with Bader charges (80 atoms, 54 k-points): 48 s on 16 vCPUs (AMD EPYC)."]}}